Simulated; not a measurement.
{"formula": "Li2O2", "space_group": "C2/m", "property": "surface energy and band edges", "of": {"face": "(0 0 1)", "termination": "Li, with O at 0.23 Å beneath it as cut"}, "method": {"name": "r²SCAN on a slab, with HSE06 for the band edges that are marked so", "program": "dft", "known_error": "In our tests on ten faces, ionisation energies were on average 0.4 eV off in HSE06 and 0.8 in r²SCAN, and up to 1.1 and 1.7 too low (MgO), and seven faces' affinities 0.3 and 0.4 eV off on average, and up to 0.9 and 1.2; the surface energy is untested."}, "notes": ["The cut breaks 20.5 Li–O (2.05 Å) bonds per nm², for the two new faces together.", "The slab is bare and stoichiometric. A learned potential (PET-OMat) chose its cut and starting positions, from which r²SCAN relaxed it, with its middle held. A reconstruction may have been missed.", "The remaining notes are on the crystal's structure and ground state.", "The gap in r²SCAN is typically 20 to 30% too narrow, by our tests."], "caution": "The crystal's structure or ground state is in some doubt; see the notes after the results.", "structure": {"cell": {"a": 5.631, "b": 3.473, "c": 3.885, "beta": 112.48}, "sites": [["Li", "4i", 0.2167, 0, 0.2509], ["O", "4i", 0.1133, 0, 0.6837]], "relaxed_in": "r²SCAN", "starting_structure": "a calculated one from the Alexandria database", "slab": {"atoms": 24, "thickness_A": 21.5, "surface_cell": {"a": 3.31, "b": 3.31, "gamma": 116.7}}}, "values": {"surface_energy_J_per_m2": 0.35, "ionisation_energy_eV": 4.42, "electron_affinity_eV": 1.14, "ionisation_energy_hse06_eV": 5.33, "electron_affinity_hse06_eV": 0.43, "gap_at_face_eV": 3.28, "tensile_surface_stress_averaged_over_directions_N_per_m": 1.0, "outer_atoms_move_out_from_slab_middle_A": {"Li": -0.06}}, "ground_state": {"method": "r²SCAN", "program": "dft", "energy_above_hull_meV_per_atom": 22, "magnetic_order": "none"}, "notes_on_the_results": {"notes": ["The remaining notes are on the crystal's structure and ground state.", "The crystal lies 22 meV per atom above another structure of this formula, one from the Materials Project in space group P6_3/mmc."]}, "run_times": {"this_property": ["The learned potential PET-OMat, first guess at the structure, which DFT may not use (4 atoms): 8 s on 4 vCPUs (AMD EPYC).", "The learned potential PET-OMat, screening and relaxations of candidate slabs, 3 runs (at most 128 atoms): from 42 s (1 face) to 2.0 min (12 faces) on 16 vCPUs (AMD EPYC), summing to 3.5 min.", "r²SCAN relaxation in a fixed cell (16 atoms, 25 k-points, cell with vacuum, 4 steps): 12 s on 4 vCPUs (AMD EPYC).", "r²SCAN relaxation in a fixed cell, 5 runs (25 k-points, cell with vacuum): from 7 s (24 atoms, 2 steps) to 8 s (24 atoms, 4 steps) on 16 vCPUs (AMD EPYC), summing to 36 s.", "r²SCAN single point, 10 runs: from 6 s (4 atoms, 7×7×7 k-mesh) to 16 s (20 atoms, 42 k-points, cell with vacuum) on 4 vCPUs (AMD EPYC), summing to 1.7 min.", "r²SCAN single point, 2 runs (cell with vacuum): 7 s (32 atoms, 36 k-points) and 10 s (28 atoms, 42 k-points) on 16 vCPUs (AMD EPYC).", "r²SCAN single point with band energies, 3 runs (cell with vacuum): from 11 s (24 atoms, 49 k-points, bands at 43 k-points) to 14 s (32 atoms, 36 k-points, bands at 61 k-points) on 16 vCPUs (AMD EPYC), summing to 38 s.", "r²SCAN single point with band energies, 2 runs (4 atoms, bands at 1 k-point): 5 s (144 k-points) and 5 s (200 k-points) on 4 vCPUs (AMD EPYC).", "HSE06 single point with band energies (4 atoms, 144 k-points, bands at 2 k-points): 6 s on 16 vCPUs (AMD EPYC).", "HSE06 single point, 3 runs (16 k-points, cell with vacuum): from 9 s (16 atoms) to 19 s (24 atoms) on 16 vCPUs (AMD EPYC), summing to 46 s.", "Together these used 1.7 vCPU-hours.", "These runs were for 3 cuts of its faces together."]}}